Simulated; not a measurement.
{"film": "Co", "face": "Co(0001)", "precursor": "Co(Me-amd)2", "co_reactants": ["O2", "CH3OH"], "abbreviations": {"HMe-amd": "N,N'-dimethylacetamidine, C4H10N2", "Me-amd": "N,N'-dimethylacetamidinate, C4H9N2"}, "about": "A calculated cycle of thermal atomic layer deposition (ALD), in growth on one face of the film itself, so it says nothing of nucleation on another material. Its values are calculated, and use a measurement only where they say so. The precursor and the process may never have been tried, and volatility wasn't calculated. * marks an adsorbed species, (g) a gas and (s) a solid. Formulas show which atoms are joined, and no multiple bonds.", "caveat": "In rev-vdW-DF2's tests of this slab with Cl, CO and an adatom, a finer k-mesh than the energies' moved an energy of adsorption by up to 0.02 eV (1.2%), a wider cell (where the site was the same) by 0.01 eV (0.7%), and more held layers by 0.02 eV (0.9%), where the percentages are of those energies' mean size. r²SCAN+rVV10 makes the clean slab a stronger magnet than rev-vdW-DF2 does (1.80 μB an atom against 1.67), and can stand apart on it: counted from CH₄ and H₂, it puts a C atom 0.67 eV higher, against at most 0.13 on the pure metals without spin.", "series": ["Thermal ALD on Co(0001) with O2 and then CH3OH, in which the metal's precursor changes", "Thermal ALD on Co(0001) from Co(Me-amd)2, in which the co-reactant changes", "Thermal ALD from Co(Me-amd)2 and O2 and then CH3OH, in which the film or its face changes"], "conditions": "Co(Me-amd)2 at 10 Pa for 2 s, then O2 at 100 Pa for 10 s, then CH3OH at 100 Pa for 10 s, each followed by 5 s in vacuum.", "method": {"slab": "The slab was cut from the crystal at rev-vdW-DF2's lattice (a = 2.478, c = 4.003 Å), and is 6.0 Å thick, with its lowest 50% of atoms held. It's a magnet in rev-vdW-DF2, with up to 1.7 μB on an atom, and the learned potentials that proposed its structures take no spin.", "dft": "Plane-wave PAW DFT in our DFT code. Each adsorbed fragment and each step was calculated alone on a slab about 11 to 14 Å wide. Learned potentials proposed poses and paths, and rev-vdW-DF2 gave the structures and the adsorbates' harmonic vibrations. r²SCAN+rVV10, optB88-vdW and RPBE are single points on those. optB88-vdW is close kin to rev-vdW-DF2, so their agreement shows little. RPBE has no dispersion, and can leave a molecule unbound on those structures, which acts as a false barrier to its landing, so its kinetics means little for bulky precursors.", "network": "The steps were listed by rule: the loss of each ligand, the scissions of small fragments, chosen transfers of H and of ligands, and the ways to volatile products. A step outside that list may be faster. A metal complex or silane that any of our cycles doses is taken only in the pose in which it lands, even where a step makes it on the face. Some have a form that is lower by 0.2 to about 2 eV, so such a step can be far too slow. A larger ligand breaks down only by the one or two routes that a rough search with the learned potential PET-MAD found easiest, and takes H in one order. That choice matters: for one Ru precursor, adding other cycles' carbon fragments cut the growth 7 to 600 times, and the precursor's own deposition thousands of times.", "rates": "Harmonic transition-state theory, on the adsorbates' own modes less a saddle's lowest, with those under 50 cm⁻¹ raised to that, and ideal gases with their full entropy. There's no tunnelling, and equivalent paths count once. Diffusion and a molecule's landing in its adsorbed state are assumed to have no barrier. An atom joins or leaves a solid, with no barrier, as a bare adatom. On a flat face a lone one usually lies well above the solid, so the last ligand may leave more easily at a real step or island. A metal atom can also do so with one of the face's O, as at a kink, and in a further run with one halogen. Either can give etching, which may or may not be real. Where DFT's layers of a compound film's own elements, or of Al or Zn, gather into islands, atoms also pass straight between those and the solids, which can speed etching as well as growth, though a step's values are a lone adatom's. Other atoms first have to leave theirs.", "simulation": "Our own mean-field rate equations, with 15 sites a nm² and nothing fitted to measurements, ran from the clean face for up to 100 cycles. Residues can go on building up for thousands, so even a growth that isn't marked as still changing may later fall, or stop. By-products never return, one with a metal, Si or B but no C or H leaves no faster than its vapour pressure in that functional allows (where it isn't also a reactant, and the calculated solids and 100 Pa of O2 can make it up; RPBE's is often many powers of ten above the others', and can give false etching), and the face keeps its structure. In a cycle, residues stay on top and block the face, and a solid that their chemical potentials favour is only noted. The precursor was also run by itself, on the steps that all its cycles on this face share, and once more with its metal's carbides, nitrides, oxides and phosphides free to grow and one atomic layer of the film within reach. Any carbon of its own can also become graphite, with no barrier, in a third such run, and in no other. In those three its own O, and its N except on a nitride, are crowded as its other fragments are. No other solid has a surface of its own, so the model can miss the growth of an oxide that ends a real window. The cycles ended sooner only where they repeated exactly, or were very slow to integrate. Any others are marked as still changing if their deposit varied by over 5% plus 0.005 atoms a nm² in the last 30, unless they swing. A swing's mean can depend on the time steps. Bare foreign adatoms that are under 1e-20 a site name no solid, unless the face also holds islands of them, or bare carbon chains.", "crowding": "A fragment's binding weakens as in DFT's layers of it, or of one with the same two or more atoms other than H, and steeply beyond the densest, which a small cell can make too sharp for a large ligand. Any other, and NH3, is raised by the layer's spreading pressure times its van der Waals footprint, and if it's volatile by at most its binding. Any attraction in DFT's layers is left out, unless single atoms gather into islands. A gas with a calculated vapour pressure counts as volatile above 1e-4 Pa, a sharp switch that can itself start or stop the growth. Only this cycle's own layers lend their curves, so another cycle on this face may crowd the same fragment differently. A molecule that may lie on top of the layer takes almost no room, so one that evaporates slowly can pile up past a layer. A metal complex's saddle is raised as its reactants are, and any other by the mean of its two sides. There are no hydrogen bonds between unlike species, so NH3 and H2O are hindered too much. In 5678 of our rev-vdW-DF2 calculations of a fragment or a saddle in a layer of another, made after this rule was chosen, the mean rise was 0.52 eV, and 0.80 eV by this rule, whose mean error was 0.50 eV (77% of the rises' mean size). 40% of those layers were of O, CO, Cl or F, and 75% on pure metals. A full layer can jam, since a step's products need their whole size in it, which can give a false lack of growth. Growth can be very sensitive to those sizes: making one residue 7% smaller cut one cycle's a hundredfold, and giving fragments that differ only in H their own sizes, in place of one, moved some onsets by over 200 K, in several functionals alike. The model also assumes that H crowds only H, that bare metal atoms crowd only each other, that a co-reactant's own O, N, halogen, Si, B, Al or Zn species crowd only each other (but for O beside a halide or oxide precursor), and that all the rest crowd each other. In DFT's layers those groups do crowd each other. The assumption stands in for a real layer's defects and for reactions on top of it, so the groups' amounts can add up to more than a real face holds. One further run has a single group. Where a layer was calculated in two cells, and its lone fragment binds more strongly in the wider one than in the narrower, that gain is left out, as is any smaller repulsion."}, "checks_against_measurements": ["This model missed our pass mark against published processes (70% of each outcome right, and temperatures within 50 K, better than guessing their median and 75% in order). So did an earlier version, whose cases guided its changes. It ran at its own doses, on flat faces, and is fitted to no case, but wasn't built blind to any. Growth counted, self-limited or not, at any temperature that the paper tried, unless one foreign solid stayed favoured. The figures are rev-vdW-DF2's. Its new cases are too few for a pass. Of 6 processes that grew the metal, it grew it in 3, but all of those are just old cases with one more dose. In 6 that grew an oxide or a nitride, it grew no metal, but nothing else either. For 7 precursors, its temperatures of decomposition were a mean 219 K from the published ones (42% of the absolute temperature; +162 K with its sign), or 120 K (23%; +40 K) if their carbon can become graphite, against 85 K for guessing their median. Many of the published ones are only upper bounds, and one is disputed. On the old cases, which are no test of the changes, it grew the metal in 19 of the 24 that did (RPBE in 4, and rev-vdW-DF2 in 2 if every adsorbate crowds every other), and wrongly in 3 of the 11 that didn't. It was off by 78 K (16%; +58 K) in 18 lowest reported temperatures of growth, against 47 K for guessing, and by 267 K (50%; +255 K) in 8 of decomposition, or 126 K (24%; +37 K) with graphite, against 86 K. Temperatures outside 50 to 650 °C count as those ends, and without graphite 9 of the 15 precursors didn't decompose below 650 °C. Most of the processes that grew the metal burn the ligands of Ru, Rh or Ir, and none confirms the model's growth from a chloride, or of a silicide or an aluminide.", "The model also missed our pass mark on published processes for Co, Cu, Ni, Pt, W and four nitrides, with no silicide or aluminide among them. They were listed beforehand, but the model was then changed after runs on closely related cycles, and a few weren't calculated. In rev-vdW-DF2 it grew the metal in 13 of 15 that did (7 if every adsorbate crowds every other, and 4 in RPBE), though two of those were only a Cu precursor's own decomposition. The count stayed at 13 until more of nitrogen's steps were added, which made it 14, but that came after these results had been seen, so the gain is no test. It grew the metal in just 2 of 12 more that had been set aside as poorer tests. It grew a conducting nitride in 2 of 10 that did, and only from 450 °C. Of 28 that gave an oxide, another nitride or nothing, it wrongly grew the conductor in 11 (4 with that crowding), and nothing in 14. With O₂ or O₃ as the only co-reactant, all 12 processes of Co, Cu, Ni and W really gave oxides, but it gave the metal in 7. It was off by a mean 122 K (23% of the absolute temperature; +89 K with its sign) in 11 lowest reported temperatures of growth, most of all on the nitrides, against 79 K for guessing their median. In 11 temperatures of decomposition, many only bounds and none on Cu or Ni, it was off by 264 K (51%; +264 K), or 135 K (26%; +84 K) with graphite, against 66 K. Those figures count as 650 °C the 2 that didn't grow below that, and the 7 that didn't decompose (1 with graphite).", "Against the tabulated enthalpies of 26 whole reactions of 12 precursors (halides, carbonyls and RuO₄), for each molecule of precursor, the mean absolute error was 1.57 eV (47% of the mean size) in rev-vdW-DF2, 1.59 (47%) in r²SCAN+rVV10, 1.94 (57%) in optB88-vdW and 1.76 (52%) in RPBE. Every one was too far uphill in every method, so the methods' spread doesn't show this error. VASP repeated three of them in all but RPBE, and was a further 0.05 to 0.36 eV uphill (2% to 13% of the error). In rev-vdW-DF2, 93 differences between them of over 0.3 eV (5.1 on average) were 15% off, and 95% had the right sign. So rev-vdW-DF2 missed our pass mark (0.5 eV and 15%). For 3 that burn two precursors' ligands, the mean absolute error was 5.53 eV (8.9% of the mean size) in rev-vdW-DF2, 4.46 (7.1%) in r²SCAN+rVV10, 5.67 (9.1%) in optB88-vdW and 4.88 (7.8%) in RPBE. So rev-vdW-DF2 missed our pass mark (the same).", "Against 15 barriers of small molecules on Ru, Rh, Ir and NiAl, derived from measurements (three are those of functionals that match molecular beams, one of them RPBE), the mean absolute error was 0.41 eV (46% of the mean size) in rev-vdW-DF2, 0.50 (55%) in r²SCAN+rVV10, 0.35 (39%) in optB88-vdW and 0.16 (18%) in RPBE. On average rev-vdW-DF2 put the 7 from the gas 0.56 eV (77%) too low, the 5 splittings on the surface 0.29 eV (31%) too low and the 3 recombinations 0.28 eV (22%) too high. In rev-vdW-DF2, 29 differences between them of over 0.2 eV (0.87 on average) were 58% off, and 86% had the right sign. So rev-vdW-DF2 missed our pass mark (0.2 eV and 25%, with differences under 50% off and 85% right in sign). RPBE met it. Trends between faces are barely tested. No measured case had a halogen, a precursor or a large ligand, or was on Mo or a silicide.", "Against 9 binding energies of H, O and small molecules on Ru, Rh and Ir, derived from measurements, the mean absolute error was 0.33 eV (29% of the mean size) in rev-vdW-DF2, 0.49 (43%) in r²SCAN+rVV10, 0.33 (29%) in optB88-vdW and 0.29 (25%) in RPBE. In rev-vdW-DF2, all of them were too strong. RPBE's error is mostly that of NH₃ and two alkanes, which it binds too weakly or not at all. In rev-vdW-DF2, 7 differences between them of over 0.2 eV (0.61 on average) were 25% off, and 100% had the right sign. So rev-vdW-DF2 missed our pass mark (0.2 eV and 25%, with differences under 50% off and 85% right in sign). Trends between faces are barely tested. No measured case had a halogen, a precursor or a large ligand, or was on Mo or a compound."], "this_network": {"fragments": 83, "steps": {"with a saddle": 159, "with no saddle on their lowest proposed path": 2, "with an estimated top": 1, "left out for want of a value": 1}, "layers": 17, "left_out": ["CH3NH2* → CH3* + NH2*"]}, "how_steps_are_given": "Each functional's list is the reaction energy and the barrier (electronic, in eV), and log10 of the rate constant per second at 200, 300 and 400 °C. All are for the bare face, and count from reactants that lie apart, so crowding changes them. A rate is the constant times each reactant's coverage, and a landing's is for one site at its dose's pressure. The bonds and the prefactor are rev-vdW-DF2's, and the prefactor goes with the electronic barrier at 300 °C. The lists of fastest steps rank only scissions, chosen transfers and desorption, and not additions or most other reverse steps, which may be faster.", "cycle": {"simulation": "rev-vdW-DF2's at 350 °C", "outcome": "self-limited growth", "its last cycle's balance for each Co atom, to two figures, without traces but with side reactions, which an endless supply of gas can make huge": "Co(Me-amd)2(g) + 730 CH3OH(g) + 8.3 O2(g) → Co(s) + 12 CO2(g) + 0.26 HCHO(g) + 4 HCN(g) + 720 CO(g) + 1500 H2(g) + 0.68 H2O(g)", "route": "One closed route along that cycle's net flows, for one unit of Co. Others run beside it, so its net reaction needn't be the balance. On balance this route takes up no CH3OH.", "net": {"reaction": "Co(Me-amd)2(g) + 4 O2(g) → Co(s) + 4 CO2(g) + 4 HCN(g) + 7 H2(g)", "electronic energy, and free energy at 200, 300 and 400 °C with each gas at 1 bar, in eV": {"rev-vdW-DF2": [-9.27, -16.94, -18.21, -19.5], "r²SCAN+rVV10": [-8.07, -15.74, -17.01, -18.3], "optB88-vdW": [-9.57, -17.24, -18.51, -19.8], "RPBE": [-10.26, -17.93, -19.2, -20.48]}, "agreement": "The functionals agree on the sign at 300 °C, where they differ by up to 2.19 eV, or 12% of its mean size.", "by_other_methods": {"about": "Enthalpy at 298 K, partly from measurement. The gases and the solid's free atoms are in each method, in Gaussians, with rev-vdW-DF2's vibrations. The atoms condense by their elements' measured enthalpies of sublimation (CRC Handbook, 2000), and a compound forms from its elements in rev-vdW-DF2. It has no spin–orbit coupling, whose lowering of a heavy atom would put deposition further downhill. No rate or simulation uses it. Against the tabulated enthalpies of 12 reductions of gaseous halides and oxides by H₂, the mean absolute error was 0.46 eV (20% of the mean size) in ωB97M-V, 0.55 (23%) in ωB97M(2) and 0.35 (15%) in CCSD(T). So ωB97M-V missed our pass mark (0.5 eV and 15%). On the 26 reactions by which the slabs' methods were checked, the mean absolute error was 0.72 eV (21% of the mean size) in ωB97M-V, 0.85 (25%) in ωB97M(2) and 0.32 (9.4%) in CCSD(T). On the 3 that burn ligands, the mean absolute error was 1.68 eV (2.7% of the mean size) in ωB97M-V, 1.68 (2.7%) in ωB97M(2) and 0.32 (2.1%) in CCSD(T) (on the 1 that gave a value). No scored case had Rh or Ir. The double hybrid ωB97M(2) can break down on Ni and Co complexes: it gives 4.0 eV for Ni(CO)4 → Ni + 4 CO, over twice CCSD(T)'s 1.9. No scored case had Co.", "enthalpy_at_25_°C_eV": {"ωB97M-V": -11.47, "ωB97M(2)": -11.77}}}, "doses": [{"dose": "Co(Me-amd)2", "sum": "Co(Me-amd)2(g) → Co(s) + 4 HCN(g) + 7 H2(g) + 4 C*", "steps": [{"step": "Co(Me-amd)2(g) → Co(Me-amd)2*", "rev-vdW-DF2": [-3.46, 0.0, 3.7, 3.7, 3.7], "r²SCAN+rVV10": [-3.56, 0.0, 3.7, 3.7, 3.7], "optB88-vdW": [-3.42, 0.0, 3.7, 3.7, 3.7], "RPBE": [0.11, 0.11, -9.7, -9.4, -9.1]}, {"step": "Co(Me-amd)2* → Co(CH3NC(CH3)NCH2)(Me-amd)* + H*", "rev-vdW-DF2": [-0.06, 0.66, 7.4, 8.3, 9.0], "r²SCAN+rVV10": [0.13, 0.83, 5.5, 6.8, 7.7], "optB88-vdW": [0.06, 0.78, 6.1, 7.3, 8.1], "RPBE": [0.32, 1.0, 3.8, 5.4, 6.5], "bonds_at_the_saddle": "C–H 1.49 Å", "log10_prefactor": 14.2}, {"step": "Co(CH3NC(CH3)NCH2)(Me-amd)* → Co(Me-amd)* + CH3NC(CH3)NCH2*", "rev-vdW-DF2": [0.12, 0.94, 4.4, 6.2, 7.4], "r²SCAN+rVV10": [-0.26, 0.5, 9.1, 10.0, 10.7], "optB88-vdW": [0.0, 0.89, 4.9, 6.6, 7.7], "RPBE": [-0.83, 0.72, 6.8, 8.1, 9.1], "bonds_at_the_saddle": "Co–N 3.36 Å", "log10_prefactor": 14.4}, {"step": "Co(Me-amd)* → Co* + Me-amd*", "rev-vdW-DF2": [0.01, 0.22, 10.8, 11.1, 11.4], "r²SCAN+rVV10": [-0.04, 0.31, 9.8, 10.4, 10.8], "optB88-vdW": [0.03, 0.2, 11.0, 11.3, 11.6], "RPBE": [0.01, 0.17, 11.2, 11.5, 11.7], "bonds_at_the_saddle": "Co–N 2.85 Å", "log10_prefactor": 13.1}, {"step": "Me-amd* → CH3NC(CH3)NCH2* + H*", "rev-vdW-DF2": [-0.08, 0.61, 8.0, 8.9, 9.5], "r²SCAN+rVV10": [0.13, 0.75, 6.4, 7.6, 8.4], "optB88-vdW": [-0.01, 0.71, 6.9, 8.0, 8.8], "RPBE": [0.08, 0.76, 6.4, 7.5, 8.4], "bonds_at_the_saddle": "C–H 1.53 Å", "log10_prefactor": 14.2}, {"step": "CH3NC(CH3)NCH2* → CH3NC(CH3)NCH* + H*", "times": "2", "rev-vdW-DF2": [-0.24, 0.3, 11.1, 11.5, 11.8], "r²SCAN+rVV10": [-0.26, 0.26, 11.6, 11.9, 12.1], "optB88-vdW": [-0.15, 0.42, 9.9, 10.5, 10.9], "RPBE": [-0.13, 0.43, 9.8, 10.4, 10.8], "bonds_at_the_saddle": "C–H 1.58 Å", "log10_prefactor": 14.2}, {"step": "CH3NC(CH3)NCH* → CH3NC(CH3)NC* + H*", "times": "2", "rev-vdW-DF2": [-0.18, 1.0, 3.0, 4.6, 5.7], "r²SCAN+rVV10": [-0.09, 1.31, -0.3, 1.9, 3.4], "optB88-vdW": [-0.19, 1.11, 1.9, 3.7, 4.9], "RPBE": [-0.34, 1.42, -1.4, 0.9, 2.6], "bonds_at_the_saddle": "C–H 1.62 Å", "log10_prefactor": 13.4}, {"step": "CH3NC(CH3)NC* → CH2NC(CH3)NC* + H*", "times": "2", "rev-vdW-DF2": [0.01, 0.74, 5.8, 7.0, 7.8], "r²SCAN+rVV10": [-0.23, 0.78, 5.4, 6.6, 7.5], "optB88-vdW": [0.17, 0.86, 4.5, 5.9, 6.8], "RPBE": [0.43, 0.99, 3.1, 4.7, 5.8], "bonds_at_the_saddle": "C–H 1.54 Å", "log10_prefactor": 13.5}, {"step": "CH2NC(CH3)NC* → CHNC(CH3)NC* + H*", "times": "2", "rev-vdW-DF2": [-0.24, 0.38, 10.2, 10.7, 11.1], "r²SCAN+rVV10": [0.02, 0.54, 8.5, 9.3, 9.9], "optB88-vdW": [-0.21, 0.42, 9.7, 10.3, 10.8], "RPBE": [-0.25, 0.46, 9.3, 10.0, 10.5], "bonds_at_the_saddle": "C–H 1.59 Å", "log10_prefactor": 14.0}, {"step": "CHNC(CH3)NC* → CNC(CH3)NC* + H*", "times": "2", "rev-vdW-DF2": [-0.55, 0.23, 12.5, 12.8, 13.0], "r²SCAN+rVV10": [-0.6, 0.12, 13.0, 13.1, 13.1], "optB88-vdW": [-0.53, 0.27, 12.1, 12.4, 12.7], "RPBE": [-0.7, 0.07, 13.0, 13.1, 13.1], "bonds_at_the_saddle": "C–H 1.39 Å", "log10_prefactor": 14.8}, {"step": "CNC(CH3)NC* → CNC(CH2)NC* + H*", "times": "2", "rev-vdW-DF2": [0.61, 1.38, -1.5, 0.8, 2.4], "r²SCAN+rVV10": [0.6, 1.53, -3.1, -0.5, 1.3], "optB88-vdW": [0.64, 1.55, -3.3, -0.7, 1.1], "RPBE": [0.74, 2.1, -9.2, -5.5, -3.0], "bonds_at_the_saddle": "C–H 1.53 Å", "log10_prefactor": 13.0}, {"step": "CNC(CH2)NC* → CH2CNC* + CN*", "times": "2", "rev-vdW-DF2": [0.28, 1.16, 0.7, 2.7, 4.1], "r²SCAN+rVV10": [0.17, 1.3, -0.8, 1.5, 3.1], "optB88-vdW": [0.38, 1.28, -0.6, 1.7, 3.2], "RPBE": [0.86, 1.76, -5.8, -2.6, -0.4], "bonds_at_the_saddle": "N–C 1.98 Å", "log10_prefactor": 12.9}, {"step": "CH2CNC* → CH2C* + CN*", "times": "2", "rev-vdW-DF2": [-0.82, 0.32, 10.4, 11.0, 11.4], "r²SCAN+rVV10": [-1.02, 0.19, 11.8, 12.2, 12.4], "optB88-vdW": [-0.85, 0.3, 10.6, 11.2, 11.6], "RPBE": [-0.83, 0.27, 11.0, 11.5, 11.8], "bonds_at_the_saddle": "N–C 1.78 Å", "log10_prefactor": 13.9}, {"step": "CH2C* → CHC* + H*", "times": "2", "rev-vdW-DF2": [-0.21, 0.66, 7.3, 8.3, 8.9], "r²SCAN+rVV10": [-0.42, 0.54, 8.5, 9.3, 9.8], "optB88-vdW": [-0.1, 0.79, 5.9, 7.1, 8.0], "RPBE": [-0.03, 0.85, 5.3, 6.6, 7.5], "bonds_at_the_saddle": "C–H 1.37 Å", "log10_prefactor": 14.0}, {"step": "CHC* → CH* + C*", "times": "2", "rev-vdW-DF2": [0.49, 1.36, -1.0, 1.4, 3.2], "r²SCAN+rVV10": [1.23, 1.84, -6.2, -2.9, -0.5], "optB88-vdW": [0.47, 1.36, -1.1, 1.3, 3.1], "RPBE": [0.66, 1.48, -2.4, 0.3, 2.2], "bonds_at_the_saddle": "C–C 1.91 Å", "log10_prefactor": 13.3}, {"step": "CH* → C* + H*", "times": "2", "rev-vdW-DF2": [0.28, 1.03, 3.3, 5.1, 6.3], "r²SCAN+rVV10": [0.4, 1.22, 1.3, 3.4, 4.9], "optB88-vdW": [0.33, 1.09, 2.7, 4.5, 5.9], "RPBE": [0.44, 1.2, 1.6, 3.6, 5.1], "bonds_at_the_saddle": "C–H 1.66 Å", "log10_prefactor": 14.2}, {"step": "CN* + H* → HCN*", "times": "4", "rev-vdW-DF2": [-0.03, 0.89, 4.2, 5.9, 7.0], "r²SCAN+rVV10": [0.04, 1.07, 2.4, 4.3, 5.7], "optB88-vdW": [-0.03, 0.91, 4.0, 5.7, 6.9], "RPBE": [-0.04, 0.91, 4.0, 5.7, 6.9], "bonds_at_the_saddle": "C–H 1.60 Å", "log10_prefactor": 13.7}, {"step": "HCN* → HCN(g)", "times": "4", "rev-vdW-DF2": [1.91, 1.91, -3.1, 0.4, 2.8], "r²SCAN+rVV10": [2.08, 2.08, -4.9, -1.1, 1.5], "optB88-vdW": [1.76, 1.76, -1.4, 1.7, 3.9], "RPBE": [1.01, 1.01, 6.5, 8.3, 9.5], "log10_prefactor": 17.2}, {"step": "2 H* → H2*, with no saddle by assumption", "times": "7", "note": "Many starts of H2* fell apart as they relaxed on the learned potential PET-MAD, so the simulation lets it split and rejoin with no saddle, beside any path that has one. DFT didn't test that.", "reaction_energy_eV": {"rev-vdW-DF2": 0.81, "r²SCAN+rVV10": 0.94, "optB88-vdW": 0.78, "RPBE": 0.78}}, {"step": "H2* → H2(g)", "times": "7", "rev-vdW-DF2": [0.29, 0.29, 11.6, 12.0, 12.3], "r²SCAN+rVV10": [0.34, 0.34, 11.0, 11.6, 11.9], "optB88-vdW": [0.22, 0.22, 12.4, 12.7, 12.9], "RPBE": [0.02, 0.02, 13.0, 13.1, 13.1], "log10_prefactor": 14.6}, {"step": "Co* → Co(s)", "reaction_energy_eV": {"rev-vdW-DF2": -1.03, "r²SCAN+rVV10": -0.95, "optB88-vdW": -0.98, "RPBE": -0.94}}]}, {"dose": "O2", "sum": "4 O2(g) + 4 C* → 4 CO2(g)", "steps": [{"step": "O2(g) → O2*", "times": "4", "rev-vdW-DF2": [-0.83, 0.0, 5.2, 5.1, 5.1], "r²SCAN+rVV10": [-0.85, 0.0, 5.2, 5.1, 5.1], "optB88-vdW": [-0.87, 0.0, 5.2, 5.1, 5.1], "RPBE": [-0.15, 0.0, 3.5, 3.3, 3.3]}, {"step": "O2* → 2 O*, with no saddle by assumption", "times": "4", "note": "Many starts of O2* fell apart as they relaxed on the learned potential PET-MAD, so the simulation lets it split and rejoin with no saddle, beside any path that has one. DFT didn't test that.", "reaction_energy_eV": {"rev-vdW-DF2": -4.69, "r²SCAN+rVV10": -4.82, "optB88-vdW": -4.71, "RPBE": -4.36}}, {"step": "C* + O* → CO*", "times": "4", "rev-vdW-DF2": [-0.54, 1.74, -5.0, -1.8, 0.5], "r²SCAN+rVV10": [-0.79, 1.6, -3.5, -0.6, 1.5], "optB88-vdW": [-0.55, 1.76, -5.2, -1.9, 0.4], "RPBE": [-0.97, 1.66, -4.1, -1.0, 1.1], "bonds_at_the_saddle": "C–O 1.80 Å", "log10_prefactor": 13.5}, {"step": "CO* + O* → CO2*", "times": "4", "rev-vdW-DF2": [1.2, 1.43, -2.2, 0.5, 2.4], "r²SCAN+rVV10": [1.07, 1.16, 0.7, 2.8, 4.4], "optB88-vdW": [1.15, 1.41, -2.0, 0.6, 2.5], "RPBE": [0.49, 1.3, -0.8, 1.6, 3.3], "bonds_at_the_saddle": "O–C 1.59 Å", "log10_prefactor": 13.0}, {"step": "CO2* → CO2(g)", "times": "4", "rev-vdW-DF2": [0.16, 0.16, 12.5, 12.6, 12.7], "r²SCAN+rVV10": [0.23, 0.23, 11.7, 12.0, 12.1], "optB88-vdW": [0.21, 0.21, 11.9, 12.1, 12.3], "RPBE": [-0.07, 0.0, 13.0, 13.1, 13.1], "log10_prefactor": 14.0}]}]}, "competing_reactions": {"fastest_steps_of_each_reactant_and_ligand": {"Co(Me-amd)2*": [{"step": "Co(Me-amd)2* → Co(CH3NC(CH3)NCH2)(Me-amd)* + H*", "values": "as above"}, {"step": "Co(Me-amd)2* → Co(Me-amd)* + Me-amd*", "rev-vdW-DF2": [0.13, 1.0, 4.1, 5.9, 7.2], "r²SCAN+rVV10": [-0.25, 0.67, 7.6, 8.8, 9.6], "optB88-vdW": [0.07, 0.94, 4.6, 6.4, 7.6], "RPBE": [-0.59, 0.7, 7.3, 8.5, 9.4], "bonds_at_the_saddle": "Co–N 2.70 Å", "log10_prefactor": 14.7}, {"step": "Co(Me-amd)2* + O* → Co(CH3NC(CH3)NCH2)(Me-amd)* + OH*", "rev-vdW-DF2": [0.25, 1.15, 2.7, 4.6, 5.9], "r²SCAN+rVV10": [0.26, 1.0, 4.2, 5.8, 7.0], "optB88-vdW": [0.35, 1.15, 2.6, 4.5, 5.9], "RPBE": [0.57, 1.0, 4.2, 5.9, 7.0], "bonds_at_the_saddle": "C–H 1.47 Å, H–O 1.14 Å", "log10_prefactor": 14.7}, {"step": "Co(Me-amd)2* → Co(Me-amd)2(g)", "rev-vdW-DF2": [3.46, 3.46, -11.6, -5.3, -0.8], "r²SCAN+rVV10": [3.56, 3.56, -12.6, -6.1, -1.6], "optB88-vdW": [3.42, 3.42, -11.2, -4.9, -0.5], "RPBE": [-0.11, 0.0, 13.0, 13.1, 13.1], "log10_prefactor": 25.2}], "O2*": [{"step": "O2* → 2 O*", "note": "Its lowest proposed path had no saddle. Any further barrier is the height of a pose on that path over the lowest one.", "rev-vdW-DF2": [-4.69, 0.0, 13.0, 13.1, 13.1], "r²SCAN+rVV10": [-4.82, 0.0, 13.0, 13.1, 13.1], "optB88-vdW": [-4.71, 0.0, 13.0, 13.1, 13.1], "RPBE": [-4.36, 0.0, 13.0, 13.1, 13.1], "log10_prefactor": 13.1}, {"step": "O2* → O2(g)", "rev-vdW-DF2": [0.83, 0.83, 7.4, 8.8, 9.8], "r²SCAN+rVV10": [0.85, 0.85, 7.2, 8.7, 9.7], "optB88-vdW": [0.87, 0.87, 7.0, 8.5, 9.5], "RPBE": [0.15, 0.15, 13.0, 13.1, 13.1], "log10_prefactor": 16.1}], "CH3OH*": [{"step": "CH3OH* → CH3OH(g)", "rev-vdW-DF2": [0.57, 0.57, 10.5, 11.3, 11.9], "r²SCAN+rVV10": [0.7, 0.7, 9.1, 10.2, 10.9], "optB88-vdW": [0.61, 0.61, 10.0, 11.0, 11.6], "RPBE": [0.0, 0.0, 13.0, 13.1, 13.1], "log10_prefactor": 16.4}, {"step": "Me-amd* + CH3OH* → HMe-amd* + CH3O*", "rev-vdW-DF2": [-0.4, 0.16, 11.2, 11.2, 11.3], "r²SCAN+rVV10": [-0.55, 0.19, 10.8, 10.9, 11.0], "optB88-vdW": [-0.35, 0.13, 11.4, 11.4, 11.5], "RPBE": [0.02, 0.34, 9.1, 9.6, 9.9], "bonds_at_the_saddle": "O–H 1.16 Å, N–H 1.32 Å", "log10_prefactor": 12.6}, {"step": "CH3OH* → CH3O* + H*", "rev-vdW-DF2": [-0.81, 0.79, 6.4, 7.6, 8.4], "r²SCAN+rVV10": [-1.05, 0.79, 6.4, 7.6, 8.4], "optB88-vdW": [-0.78, 0.85, 5.9, 7.1, 8.0], "RPBE": [-0.53, 0.97, 4.6, 6.1, 7.1], "bonds_at_the_saddle": "O–H 1.30 Å", "log10_prefactor": 14.6}], "Me-amd*": [{"step": "Me-amd* + CH3OH* → HMe-amd* + CH3O*", "values": "as above"}, {"step": "Me-amd* → CH3NC(CH3)NCH2* + H*", "values": "as above"}, {"step": "Me-amd* + O* → CH3NC(CH3)NCH2* + OH*", "rev-vdW-DF2": [0.23, 1.25, 1.3, 3.4, 4.8], "r²SCAN+rVV10": [0.25, 1.23, 1.5, 3.5, 5.0], "optB88-vdW": [0.28, 1.32, 0.5, 2.7, 4.3], "RPBE": [0.32, 1.32, 0.5, 2.7, 4.3], "bonds_at_the_saddle": "C–H 1.45 Å, H–O 1.20 Å", "log10_prefactor": 14.3}]}, "the_precursor_alone": {"about": "One dose and purge of the precursor on the clean face at 400 °C, in rev-vdW-DF2's simulation.", "gases_given_off_less_taken_up_per_nm2": {"H2(g)": 25, "HCN(g)": 14, "Co(Me-amd)2(g)": -3.5}, "left_on_each_nm2": {"C*": 14, "C2*": 0.052}, "one_of_its_routes": "Co(Me-amd)2(g) → Co(s) + 4 HCN(g) + 7 H2(g) + 4 C*", "steps": [{"step": "Co(Me-amd)2(g) → Co(Me-amd)2*", "values": "as above"}, {"step": "Co(Me-amd)2* → Co(CH3NC(CH3)NCH2)(Me-amd)* + H*", "values": "as above"}, {"step": "Co(CH3NC(CH3)NCH2)(Me-amd)* → Co(Me-amd)* + CH3NC(CH3)NCH2*", "values": "as above"}, {"step": "Co(Me-amd)* → Co* + Me-amd*", "values": "as above"}, {"step": "Me-amd* → CH3NC(CH3)NCH2* + H*", "values": "as above"}, {"step": "CH3NC(CH3)NCH2* → CH3NC(CH3)NCH* + H*", "times": "2", "values": "as above"}, {"step": "CH3NC(CH3)NCH* → CH3NC(CH3)NC* + H*", "times": "2", "values": "as above"}, {"step": "CH3NC(CH3)NC* → CH2NC(CH3)NC* + H*", "times": "2", "values": "as above"}, {"step": "CH2NC(CH3)NC* → CHNC(CH3)NC* + H*", "times": "2", "values": "as above"}, {"step": "CHNC(CH3)NC* → CNC(CH3)NC* + H*", "times": "2", "values": "as above"}, {"step": "CNC(CH3)NC* → CNC(CH2)NC* + H*", "times": "2", "values": "as above"}, {"step": "CNC(CH2)NC* → CH2CNC* + CN*", "times": "2", "values": "as above"}, {"step": "CH2CNC* → CH2C* + CN*", "times": "2", "values": "as above"}, {"step": "CH2C* → CHC* + H*", "times": "2", "values": "as above"}, {"step": "CHC* → CH* + C*", "times": "2", "values": "as above"}, {"step": "CH* → C* + H*", "times": "2", "values": "as above"}, {"step": "CN* + H* → HCN*", "times": "4", "values": "as above"}, {"step": "HCN* → HCN(g)", "times": "4", "values": "as above"}, {"step": "2 H* → H2*, with no saddle by assumption", "times": "7", "values": "as above"}, {"step": "H2* → H2(g)", "times": "7", "values": "as above"}, {"step": "Co* → Co(s)", "values": "as above"}]}, "by_thermodynamics": {"about": "Each reactant's most favourable overall reaction by itself or with the film, whatever its rate, among the calculated solids and this network's gases, by rev-vdW-DF2's free energy at 300 °C.", "Co(Me-amd)2": {"reaction": "Co(Me-amd)2(g) → Co(s) + 7/2 C(s) + 2 N2(g) + 9/2 CH4(g)", "electronic energy, and free energy at 200, 300 and 400 °C with each gas at 1 bar, in eV": {"rev-vdW-DF2": [-3.82, -7.5, -8.17, -8.82], "r²SCAN+rVV10": [-3.8, -7.48, -8.15, -8.8], "optB88-vdW": [-3.9, -7.58, -8.25, -8.9], "RPBE": [-4.54, -8.22, -8.89, -9.55]}, "agreement": "The functionals agree on the sign at 300 °C, where they differ by up to 0.74 eV, or 9% of its mean size."}, "O2": {"reaction": "3/2 Co(s) + O2(g) → 1/2 Co3O4(s)", "electronic energy, and free energy at 200, 300 and 400 °C with each gas at 1 bar, in eV": {"rev-vdW-DF2": [-4.09, -3.09, -2.89, -2.7], "r²SCAN+rVV10": [-5.02, -4.02, -3.82, -3.63], "optB88-vdW": [-4.46, -3.46, -3.26, -3.07], "RPBE": [-3.03, -2.03, -1.83, -1.63]}, "agreement": "The functionals agree on the sign at 300 °C, where they differ by up to 1.99 eV, or 67% of its mean size."}, "CH3OH": {"reaction": "CH3OH(g) → 1/4 CO2(g) + 3/4 CH4(g) + 1/2 H2O(g)", "electronic energy, and free energy at 200, 300 and 400 °C with each gas at 1 bar, in eV": {"rev-vdW-DF2": [-0.68, -0.99, -1.04, -1.09], "r²SCAN+rVV10": [-0.7, -1.01, -1.06, -1.11], "optB88-vdW": [-0.68, -0.99, -1.04, -1.1], "RPBE": [-0.78, -1.09, -1.15, -1.2]}, "agreement": "The functionals agree on the sign at 300 °C, where they differ by up to 0.11 eV, or 10% of its mean size."}}, "decomposition_in_the_gas": {"method": "Single points in Gaussian bases in our DFT code, on PBE0-D3(BJ) structures, for the single steps that a search with the learned potential OrbMol-v2 found likeliest. Saddles have transition-state theory's rates, and bonds that break without one a ceiling, from rejoining at every collision. The rates are for 10 Pa of the vapour in 100 Pa of N2, and are forward ones alone, so less is lost where the products rejoin. Surfaces, chains and routes of several steps aren't counted, and can be far faster. Against 5 measured rates of silanes' and aluminium alkyls' eliminations at high pressure, the rates were off by a mean factor of 18.1 in ωB97M-V, 19.8 in PBE0-D3(BJ) and 86.0 in r²SCAN-D4. As free-energy barriers, in ωB97M-V, 8 differences between them of over 0.2 eV (0.68 on average) were 29% off, and 100% had the right sign. So ωB97M-V missed our pass mark (tenfold, with differences under 50% off and 85% right in sign). No transition metal's rate was checked, nor the slowing at low pressure. These rates aren't in the simulation.", "Co(Me-amd)2": {"fastest_at_400_°C": "Co(Me-amd)2 → CoH(Me-amd) + CH3NC(CH3)NCH2", "log10 of a ceiling on the calculated channels' forward rate per second at 200, 300 and 400 °C": {"ωB97M-V": [-8.4, -3.3, 0.2], "PBE0-D3(BJ)": [-9.8, -4.4, -0.7], "r²SCAN-D4": [-8.3, -3.6, -0.1], "ωB97M(2)": [-9.2, -4.0, -0.3]}}, "O2": {"fastest_at_400_°C": "O2 → 2 O", "log10 of a ceiling on the calculated channels' forward rate per second at 200, 300 and 400 °C": {"ωB97M-V": [-48.3, -38.7, -32.0], "PBE0-D3(BJ)": [-49.1, -39.4, -32.5], "r²SCAN-D4": [-51.4, -41.2, -34.1], "ωB97M(2)": [-47.9, -38.4, -31.7], "CCSD(T)": [-45.8, -36.6, -30.2]}}, "CH3OH": {"fastest_at_400_°C": "CH3OH → CH3 + OH", "log10 of a ceiling on the calculated channels' forward rate per second at 200, 300 and 400 °C": {"ωB97M-V": [-27.2, -20.1, -15.0], "PBE0-D3(BJ)": [-26.3, -19.3, -14.4], "r²SCAN-D4": [-24.5, -17.9, -13.2], "ωB97M(2)": [-27.5, -20.3, -15.2], "CCSD(T)": [-26.8, -19.7, -14.8]}}}}, "simulated_growth": {"about": "Simulated every 25 °C. Growth is the metal's atoms a nm² in the last cycle, and counts from 0.15. It's unlimited, as in chemical vapour deposition, if it's over 30 or if a dose of the precursor by itself still deposits over a quarter as much after 200 to 1,900 s of it, on the shared steps, which lack any traps or routes that this cycle's add. That deposit may then still be changing, by tenfold or more. What one reactant deposits otherwise is named at about that share, and etching is a net loss of the metal. Such rates assume an endless supply of gas. Self-limited growth needn't be saturated, since the cycle may clear the residues that stop a reactant by itself. A window is where growth is self-limited, the metal's share of the deposit is within 9 at.% of the film's, the precursor doesn't go on depositing with its residues, and no foreign solid is named. One is named only if it's favoured at the end of every dose (in unlimited growth, of the precursor's), among the elements and the incomplete set of compounds, nearly all binary, that were calculated. The face also has to hold over one atom a nm² of each of its foreign elements, even if only in whole ligands, so a solid may be favoured within a window too. Of several, the one that gains most for each of its atoms is named, though another may be more stable. All four functionals put every checked deposition from a halide, a carbonyl or RuO4 too far uphill, by about half of its enthalpy's mean size, so a lack of growth, or etching, may be false even where they agree.", "doubt": "With no Hubbard U, rev-vdW-DF2 forms CoO from its elements with a static energy of -1.58 eV, 32% less in size than r²SCAN+rVV10's -2.33, so it may miss an oxide. The precursor's carbon has no sink in the model's main runs, so any that stays shuts the face, and limits the growth by assumption. A lack of deposition by the precursor alone, or a window's upper end, is therefore no sign that it's stable. In the other limit, if its carbon can also become graphite with no barrier, which may be too easy, the precursor alone first goes on depositing at 250 °C in rev-vdW-DF2. Only bare C atoms and chains become graphite, so any other fragments can jam the face, and delay that by over 100 K. CoO leaves as fast as its vapour pressure in the model allows at 650 °C in RPBE. That rate is an upper bound, and the pressure can be several powers of ten off, so any etching, onset or end of growth there is unsure. Each functional takes free Co(Me-amd)2 at its own lowest spin, with 1 unpaired electron in rev-vdW-DF2, but 3 in r²SCAN+rVV10. On the face they all began from rev-vdW-DF2's spin, so one that favours another may bind it too weakly, by up to several tenths of an eV. Near or below the simulated amounts of C*, DFT's layers rebuild the face or react, so their saturation is unsure, and a real face may go on reacting. Whether rev-vdW-DF2 has a window rests on which adsorbates are assumed to crowd each other.", "rev-vdW-DF2": {"outcomes": {"50 to 225 °C": "no growth of Co, with solid Co3O4 favoured", "250 °C": "self-limited growth, with solid Co3O4 favoured", "275 to 650 °C": "self-limited growth"}, "°C": [100, 150, 200, 250, 300, 400], "Co in a cycle": [0, 0, 0, 1.2, 1.6], "Co from the precursor alone, with no sink for its carbon": [0, 0, 0, 0, 0, 0, 0], "Co from the precursor alone, if its residues can form solids, and its carbon graphite, with no barrier": [0, 0, 0, 0.4, 1.8, 12, 78], "C left in broken ligands by its first dose": [12, 12, 12, 11, 9.8, 14, 14], "at_225_°C_where_the_cycles_give_no_growth": {"left_on_each_nm2": {"O*": 16, "CoO(Me-amd)*": 2.1}, "most_limiting_step": "The face is still slowly filling with C and N, of which the doses remove less than they bring."}}, "r²SCAN+rVV10": {"outcomes": {"50 to 300 °C": "no growth of Co, with solid Co3O4 favoured", "325 to 650 °C": "self-limited growth"}, "°C": [100, 150, 200, 250, 300, 400], "Co in a cycle": [0, 0, 0, 0, 0], "Co from the precursor alone, with no sink for its carbon": [0.0061, 0, 0, 0, 0, 0, 0], "Co from the precursor alone, if its residues can form solids, and its carbon graphite, with no barrier": [0.0061, 0, 0, 0.0067, 0.32, 2.2, 9.3], "C left in broken ligands by its first dose": [12, 12, 12, 12, 12, 8.2, 9.5], "at_300_°C_where_the_cycles_give_no_growth": {"left_on_each_nm2": {"O*": 18, "CoO(Me-amd)*": 1.1, "CH3C(O)NC*": 1.0}, "most_limiting_step": "CH3OH* → CH3O* + H*, in the dose and purge of CH3OH. Its barrier on the bare face is 0.79 eV. Made ten times faster both ways, it raises the growth a few cycles later from 1e-05 to 1.1, the most of 1 tried that pile up no residue. Over the last 20 of 200 more cycles the mean growth is 1.3 with that haste, and 3.7e-06 without."}}, "optB88-vdW": {"outcomes": {"50 to 225 °C": "no growth of Co, with solid Co3O4 favoured", "250 to 275 °C": "self-limited growth, with solid Co3O4 favoured", "300 to 650 °C": "self-limited growth"}, "°C": [100, 150, 200, 250, 300, 400], "Co in a cycle": [0, 0, 0, 1.1, 0.94, 1.8, 1.8], "Co from the precursor alone, with no sink for its carbon": [0, 0, 0, 0.02, 0, 0, 0], "Co from the precursor alone, if its residues can form solids, and its carbon graphite, with no barrier": [0, 0, 0, 0.052, 0.79, 2.6, 14], "still_changing_in_the_last_cycle": "250 to 275 °C", "C left in broken ligands by its first dose": [12, 12, 12, 12, 10, 11, 14], "at_225_°C_where_the_cycles_give_no_growth": {"left_on_each_nm2": {"O*": 15, "CoO(Me-amd)*": 2.1}, "most_limiting_step": "The face is still slowly filling with C and N, of which the doses remove less than they bring."}}, "RPBE": {"outcomes": {"50 to 500 °C": "no growth of Co, with solid Co3O4 favoured", "525 to 650 °C": "no growth of Co"}, "°C": [100, 150, 200, 250, 300, 400], "Co in a cycle": [0, 0, 0, 0, 0, 0, 0], "Co from the precursor alone, with no sink for its carbon": [0, 0, 0, 0, 0, 0, 0], "Co from the precursor alone, if its residues can form solids, and its carbon graphite, with no barrier": [0, 0, 0, 0, 0, 0, 0], "C left in broken ligands by its first dose": [0, 0, 0, 0, 0, 0, 0], "at_400_°C_where_the_cycles_give_no_growth": {"left_on_each_nm2": {"O*": 9.6}}}, "rev-vdW-DF2, if every adsorbate crowds every other": {"50 to 250 °C": "no growth of Co, with solid Co3O4 favoured", "275 to 300 °C": "no growth of Co, with solid C favoured", "325 to 650 °C": "no growth of Co, with solid Co3O4 favoured"}}, "one_simulated_cycle": {"about": "Only the largest amounts are given.", "doses": [{"dose": "Co(Me-amd)2", "gases_given_off_less_taken_up": {"H2(g)": 18, "HCN(g)": 10}, "left_after_its_purge": {"C*": 14, "O*": 0.072}}, {"dose": "O2", "gases_given_off_less_taken_up": {"O2(g)": -21, "CO2(g)": 14}, "left_after_its_purge": {"O*": 14}}, {"dose": "CH3OH", "gases_given_off_less_taken_up": {"H2(g)": 3700, "CH3OH(g)": -1800, "CO(g)": 1800, "CO2(g)": 16, "HCHO(g)": 0.66}, "left_after_its_purge": {"C*": 3.7, "C2*": 0.14, "O*": 0.076}}]}, "simulated_window_up_to_400_°C": {"rev-vdW-DF2": "275 to 400 °C", "r²SCAN+rVV10": "325 to 400 °C", "optB88-vdW": "300 to 400 °C", "RPBE": "none", "agreement": "The functionals disagree on whether there is one.", "rev-vdW-DF2, if every adsorbate crowds every other": "none", "rev-vdW-DF2, if the steps whose tops weren't found have no barrier": "275 to 400 °C", "what the precursor's own deposition leaves of each window if its carbon can also become graphite with no barrier": {"rev-vdW-DF2": "none", "r²SCAN+rVV10": "none", "optB88-vdW": "none"}, "caveat": "Within rev-vdW-DF2's window, a long dose of the precursor by itself favours solid C. It might go on decomposing on that solid, which the model can't show, so a real window may end far lower.", "solids_within_a_cycle": "The model keeps such atoms on top, for another dose to remove, so a real film may be less pure, or that solid.", "self-limited growth, without the window's other conditions": {"rev-vdW-DF2": "250 to 400 °C", "r²SCAN+rVV10": "325 to 400 °C", "optB88-vdW": "250 to 400 °C", "RPBE": "none"}}}